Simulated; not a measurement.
{"series": "A molecule breaks one of a surface atom's bonds (the etchant: HX; the proton's relay: none; the surface: Ge(111), with one H on each top Ge atom; the site: 1; the bond: to *Ge (a back bond); the atom's end groups: H₂X; the atom's bonds to the solid: 1; the added atom: Si)", "what_changes": "the halogen X", "about": "These values are gathered from the members' own records, and the series may have further members that aren't given here. A pair of members is compared in the methods that have both. The methods disagree on it if two put it in opposite orders, each by more than any stated margin, and it's otherwise too close to tell if one is within that margin. Signs are counted likewise. A percentage is null where the mean size is within the margin. Agreement between methods doesn't show that they're right.", "quantities": [{"quantity": "the barrier from the lowest earlier minimum on the surface to the saddle, in eV", "methods_and_checks": ["Plane-wave PAW DFT on slabs in VASP 6.6.1, with no zero-point terms. A learned potential proposed the structures, r²SCAN+rVV10 converged them, and any other method is a single point on those. Where 17 saddles from the same search were set against experiments, mostly for small molecules on silicon and metals, r²SCAN+rVV10's energy from the gas was off by 0.38 eV on average (70% of their mean size), and too low in 16. Against seven measured activation energies of eliminations from silanes, halodisilanes and germanes in the gas, r²SCAN+rVV10 with zero-point terms was off by 0.18 eV on average (8%), and missed our mark on the changes between like reactions (0.28 eV off, or about 100% of their mean size). On those molecules ωB97M-V (7%) and CCSD(T) (5%) met our marks. The highest step of one atom's removal didn't predict the measured activation energies of eight whole etches of Si and SiO₂, and missed our mark. Three of those, all by halogens or their atoms, had a stage for which no path to a stable product was found, and the other five were off by 0.8 eV on average (about 80%). These checks, and any counts of repeated searches, are from calculations in our DFT code, another code. The quickest 26 of 28 steps that were searched afresh in both codes had the same sort of outcome, though in one a search found only a part of the path. Their r²SCAN+rVV10 barriers and other energies differed by a mean 0.018 eV (under 2%), and by at most 0.05 eV but for two reaction energies (0.13 and 0.28 eV), whose searches probably found different products. The other 2 weren't compared. RPBE has no dispersion term, so can put a state that dispersion binds, as it does a large adsorbed molecule, far too high. The methods' agreement is therefore also counted without it. A value “on a cluster” is a hybrid's on the slab, corrected to the named method on a cluster that is cut from it, and so isn't independent of that hybrid's."], "members": [{"member": "F", "r²SCAN+rVV10": 1.32, "CCSD(T) on a cluster": 1.71, "HSE06-D3(BJ)": 1.51, "rev-vdW-DF2": 1.26, "RPBE": 1.41, "ωB97M-V on a cluster": 1.53}, {"member": "Cl", "r²SCAN+rVV10": 1.4, "CCSD(T) on a cluster": 1.74, "HSE06-D3(BJ)": 1.52, "rev-vdW-DF2": 1.34, "RPBE": 1.6, "ωB97M-V on a cluster": 1.66}], "agreement": {"margin": 0.03, "all methods but CCSD(T) on a cluster and RPBE and ωB97M-V on a cluster": {"on_each_member's_sign": {"agree": 2, "disagree": 0}, "on_each_pair's_order": {"agree": 0, "disagree": 0, "too_close_to_tell": 1}}, "all methods": {"on_each_member's_sign": {"agree": 2, "disagree": 0}, "on_each_pair's_order": {"agree": 0, "disagree": 0, "too_close_to_tell": 1}}, "HSE06-D3(BJ) against r²SCAN+rVV10": {"on_each_member's_sign": {"agree": 2, "disagree": 0}, "on_each_pair's_order": {"agree": 0, "disagree": 0, "too_close_to_tell": 1}, "mean_difference": 0.155, "mean_absolute_difference_as_percent_of_the_mean_size": 11.4, "mean_absolute_difference_in_changes_between_members_as_percent_of_their_mean_size": 87.5}, "rev-vdW-DF2 against r²SCAN+rVV10": {"on_each_member's_sign": {"agree": 2, "disagree": 0}, "on_each_pair's_order": {"agree": 1, "disagree": 0}, "mean_difference": -0.06, "mean_absolute_difference_as_percent_of_the_mean_size": 4.4, "mean_absolute_difference_in_changes_between_members_as_percent_of_their_mean_size": 0.0}, "CCSD(T) on a cluster against r²SCAN+rVV10": {"on_each_member's_sign": {"agree": 2, "disagree": 0}, "on_each_pair's_order": {"agree": 0, "disagree": 0, "too_close_to_tell": 1}, "mean_difference": 0.365, "mean_absolute_difference_as_percent_of_the_mean_size": 26.8, "mean_absolute_difference_in_changes_between_members_as_percent_of_their_mean_size": 62.5}, "RPBE against r²SCAN+rVV10": {"on_each_member's_sign": {"agree": 2, "disagree": 0}, "on_each_pair's_order": {"agree": 1, "disagree": 0}, "mean_difference": 0.145, "mean_absolute_difference_as_percent_of_the_mean_size": 10.7, "mean_absolute_difference_in_changes_between_members_as_percent_of_their_mean_size": 137.5}, "ωB97M-V on a cluster against r²SCAN+rVV10": {"on_each_member's_sign": {"agree": 2, "disagree": 0}, "on_each_pair's_order": {"agree": 1, "disagree": 0}, "mean_difference": 0.235, "mean_absolute_difference_as_percent_of_the_mean_size": 17.3, "mean_absolute_difference_in_changes_between_members_as_percent_of_their_mean_size": 62.5}}}, {"quantity": "the largest rise on the whole way from the reactants to the products, any desorption included, in eV", "methods_and_checks": ["Plane-wave PAW DFT on slabs in VASP 6.6.1, with no zero-point terms. A learned potential proposed the structures, r²SCAN+rVV10 converged them, and any other method is a single point on those. Where 17 saddles from the same search were set against experiments, mostly for small molecules on silicon and metals, r²SCAN+rVV10's energy from the gas was off by 0.38 eV on average (70% of their mean size), and too low in 16. Against seven measured activation energies of eliminations from silanes, halodisilanes and germanes in the gas, r²SCAN+rVV10 with zero-point terms was off by 0.18 eV on average (8%), and missed our mark on the changes between like reactions (0.28 eV off, or about 100% of their mean size). On those molecules ωB97M-V (7%) and CCSD(T) (5%) met our marks. The highest step of one atom's removal didn't predict the measured activation energies of eight whole etches of Si and SiO₂, and missed our mark. Three of those, all by halogens or their atoms, had a stage for which no path to a stable product was found, and the other five were off by 0.8 eV on average (about 80%). These checks, and any counts of repeated searches, are from calculations in our DFT code, another code. The quickest 26 of 28 steps that were searched afresh in both codes had the same sort of outcome, though in one a search found only a part of the path. Their r²SCAN+rVV10 barriers and other energies differed by a mean 0.018 eV (under 2%), and by at most 0.05 eV but for two reaction energies (0.13 and 0.28 eV), whose searches probably found different products. The other 2 weren't compared. RPBE has no dispersion term, so can put a state that dispersion binds, as it does a large adsorbed molecule, far too high. The methods' agreement is therefore also counted without it. A value “on a cluster” is a hybrid's on the slab, corrected to the named method on a cluster that is cut from it, and so isn't independent of that hybrid's."], "members": [{"member": "F", "r²SCAN+rVV10": 1.32, "CCSD(T) on a cluster": 1.71, "HSE06-D3(BJ)": 1.51, "rev-vdW-DF2": 1.26, "RPBE": 1.41, "ωB97M-V on a cluster": 1.53}, {"member": "Cl", "r²SCAN+rVV10": 1.4, "CCSD(T) on a cluster": 1.74, "HSE06-D3(BJ)": 1.52, "rev-vdW-DF2": 1.34, "RPBE": 1.6, "ωB97M-V on a cluster": 1.66}], "agreement": {"margin": 0.03, "all methods but CCSD(T) on a cluster and RPBE and ωB97M-V on a cluster": {"on_each_member's_sign": {"agree": 2, "disagree": 0}, "on_each_pair's_order": {"agree": 0, "disagree": 0, "too_close_to_tell": 1}}, "all methods": {"on_each_member's_sign": {"agree": 2, "disagree": 0}, "on_each_pair's_order": {"agree": 0, "disagree": 0, "too_close_to_tell": 1}}, "HSE06-D3(BJ) against r²SCAN+rVV10": {"on_each_member's_sign": {"agree": 2, "disagree": 0}, "on_each_pair's_order": {"agree": 0, "disagree": 0, "too_close_to_tell": 1}, "mean_difference": 0.155, "mean_absolute_difference_as_percent_of_the_mean_size": 11.4, "mean_absolute_difference_in_changes_between_members_as_percent_of_their_mean_size": 87.5}, "rev-vdW-DF2 against r²SCAN+rVV10": {"on_each_member's_sign": {"agree": 2, "disagree": 0}, "on_each_pair's_order": {"agree": 1, "disagree": 0}, "mean_difference": -0.06, "mean_absolute_difference_as_percent_of_the_mean_size": 4.4, "mean_absolute_difference_in_changes_between_members_as_percent_of_their_mean_size": 0.0}, "CCSD(T) on a cluster against r²SCAN+rVV10": {"on_each_member's_sign": {"agree": 2, "disagree": 0}, "on_each_pair's_order": {"agree": 0, "disagree": 0, "too_close_to_tell": 1}, "mean_difference": 0.365, "mean_absolute_difference_as_percent_of_the_mean_size": 26.8, "mean_absolute_difference_in_changes_between_members_as_percent_of_their_mean_size": 62.5}, "RPBE against r²SCAN+rVV10": {"on_each_member's_sign": {"agree": 2, "disagree": 0}, "on_each_pair's_order": {"agree": 1, "disagree": 0}, "mean_difference": 0.145, "mean_absolute_difference_as_percent_of_the_mean_size": 10.7, "mean_absolute_difference_in_changes_between_members_as_percent_of_their_mean_size": 137.5}, "ωB97M-V on a cluster against r²SCAN+rVV10": {"on_each_member's_sign": {"agree": 2, "disagree": 0}, "on_each_pair's_order": {"agree": 1, "disagree": 0}, "mean_difference": 0.235, "mean_absolute_difference_as_percent_of_the_mean_size": 17.3, "mean_absolute_difference_in_changes_between_members_as_percent_of_their_mean_size": 62.5}}}, {"quantity": "the saddle's energy from the gas, in eV", "methods_and_checks": ["Plane-wave PAW DFT on slabs in VASP 6.6.1, with no zero-point terms. A learned potential proposed the structures, r²SCAN+rVV10 converged them, and any other method is a single point on those. Where 17 saddles from the same search were set against experiments, mostly for small molecules on silicon and metals, r²SCAN+rVV10's energy from the gas was off by 0.38 eV on average (70% of their mean size), and too low in 16. Against seven measured activation energies of eliminations from silanes, halodisilanes and germanes in the gas, r²SCAN+rVV10 with zero-point terms was off by 0.18 eV on average (8%), and missed our mark on the changes between like reactions (0.28 eV off, or about 100% of their mean size). On those molecules ωB97M-V (7%) and CCSD(T) (5%) met our marks. The highest step of one atom's removal didn't predict the measured activation energies of eight whole etches of Si and SiO₂, and missed our mark. Three of those, all by halogens or their atoms, had a stage for which no path to a stable product was found, and the other five were off by 0.8 eV on average (about 80%). These checks, and any counts of repeated searches, are from calculations in our DFT code, another code. The quickest 26 of 28 steps that were searched afresh in both codes had the same sort of outcome, though in one a search found only a part of the path. Their r²SCAN+rVV10 barriers and other energies differed by a mean 0.018 eV (under 2%), and by at most 0.05 eV but for two reaction energies (0.13 and 0.28 eV), whose searches probably found different products. The other 2 weren't compared. RPBE has no dispersion term, so can put a state that dispersion binds, as it does a large adsorbed molecule, far too high. The methods' agreement is therefore also counted without it. A value “on a cluster” is a hybrid's on the slab, corrected to the named method on a cluster that is cut from it, and so isn't independent of that hybrid's."], "members": [{"member": "F", "r²SCAN+rVV10": 1.0, "CCSD(T) on a cluster": 1.44, "HSE06-D3(BJ)": 1.23, "rev-vdW-DF2": 0.99, "RPBE": 1.36, "ωB97M-V on a cluster": 1.26}, {"member": "Cl", "r²SCAN+rVV10": 1.19, "CCSD(T) on a cluster": 1.53, "HSE06-D3(BJ)": 1.28, "rev-vdW-DF2": 1.12, "RPBE": 1.63, "ωB97M-V on a cluster": 1.45}], "agreement": {"margin": 0.03, "all methods but CCSD(T) on a cluster and RPBE and ωB97M-V on a cluster": {"on_each_member's_sign": {"agree": 2, "disagree": 0}, "on_each_pair's_order": {"agree": 1, "disagree": 0}}, "all methods": {"on_each_member's_sign": {"agree": 2, "disagree": 0}, "on_each_pair's_order": {"agree": 1, "disagree": 0}}, "HSE06-D3(BJ) against r²SCAN+rVV10": {"on_each_member's_sign": {"agree": 2, "disagree": 0}, "on_each_pair's_order": {"agree": 1, "disagree": 0}, "mean_difference": 0.16, "mean_absolute_difference_as_percent_of_the_mean_size": 14.6, "mean_absolute_difference_in_changes_between_members_as_percent_of_their_mean_size": 73.7}, "rev-vdW-DF2 against r²SCAN+rVV10": {"on_each_member's_sign": {"agree": 2, "disagree": 0}, "on_each_pair's_order": {"agree": 1, "disagree": 0}, "mean_difference": -0.04, "mean_absolute_difference_as_percent_of_the_mean_size": 3.7, "mean_absolute_difference_in_changes_between_members_as_percent_of_their_mean_size": 31.6}, "CCSD(T) on a cluster against r²SCAN+rVV10": {"on_each_member's_sign": {"agree": 2, "disagree": 0}, "on_each_pair's_order": {"agree": 1, "disagree": 0}, "mean_difference": 0.39, "mean_absolute_difference_as_percent_of_the_mean_size": 35.6, "mean_absolute_difference_in_changes_between_members_as_percent_of_their_mean_size": 52.6}, "RPBE against r²SCAN+rVV10": {"on_each_member's_sign": {"agree": 2, "disagree": 0}, "on_each_pair's_order": {"agree": 1, "disagree": 0}, "mean_difference": 0.4, "mean_absolute_difference_as_percent_of_the_mean_size": 36.5, "mean_absolute_difference_in_changes_between_members_as_percent_of_their_mean_size": 42.1}, "ωB97M-V on a cluster against r²SCAN+rVV10": {"on_each_member's_sign": {"agree": 2, "disagree": 0}, "on_each_pair's_order": {"agree": 1, "disagree": 0}, "mean_difference": 0.26, "mean_absolute_difference_as_percent_of_the_mean_size": 23.7, "mean_absolute_difference_in_changes_between_members_as_percent_of_their_mean_size": 0.0}}}, {"quantity": "the adsorption energy, in eV", "methods_and_checks": ["Plane-wave PAW DFT on slabs in VASP 6.6.1, with no zero-point terms. A learned potential proposed the structures, r²SCAN+rVV10 converged them, and any other method is a single point on those. Where 17 saddles from the same search were set against experiments, mostly for small molecules on silicon and metals, r²SCAN+rVV10's energy from the gas was off by 0.38 eV on average (70% of their mean size), and too low in 16. Against seven measured activation energies of eliminations from silanes, halodisilanes and germanes in the gas, r²SCAN+rVV10 with zero-point terms was off by 0.18 eV on average (8%), and missed our mark on the changes between like reactions (0.28 eV off, or about 100% of their mean size). On those molecules ωB97M-V (7%) and CCSD(T) (5%) met our marks. The highest step of one atom's removal didn't predict the measured activation energies of eight whole etches of Si and SiO₂, and missed our mark. Three of those, all by halogens or their atoms, had a stage for which no path to a stable product was found, and the other five were off by 0.8 eV on average (about 80%). These checks, and any counts of repeated searches, are from calculations in our DFT code, another code. The quickest 26 of 28 steps that were searched afresh in both codes had the same sort of outcome, though in one a search found only a part of the path. Their r²SCAN+rVV10 barriers and other energies differed by a mean 0.018 eV (under 2%), and by at most 0.05 eV but for two reaction energies (0.13 and 0.28 eV), whose searches probably found different products. The other 2 weren't compared. RPBE has no dispersion term, so can put a state that dispersion binds, as it does a large adsorbed molecule, far too high. The methods' agreement is therefore also counted without it. A value “on a cluster” is a hybrid's on the slab, corrected to the named method on a cluster that is cut from it, and so isn't independent of that hybrid's."], "members": [{"member": "F", "r²SCAN+rVV10": -0.32, "CCSD(T) on a cluster": -0.26, "HSE06-D3(BJ)": -0.28, "rev-vdW-DF2": -0.27, "RPBE": -0.05, "ωB97M-V on a cluster": -0.27}, {"member": "Cl", "r²SCAN+rVV10": -0.21, "CCSD(T) on a cluster": -0.2, "HSE06-D3(BJ)": -0.25, "rev-vdW-DF2": -0.22, "RPBE": 0.02, "ωB97M-V on a cluster": -0.21}], "agreement": {"margin": 0.03, "all methods but CCSD(T) on a cluster and RPBE and ωB97M-V on a cluster": {"on_each_member's_sign": {"agree": 2, "disagree": 0}, "on_each_pair's_order": {"agree": 0, "disagree": 0, "too_close_to_tell": 1}}, "all methods": {"on_each_member's_sign": {"agree": 1, "disagree": 0, "too_close_to_tell": 1}, "on_each_pair's_order": {"agree": 0, "disagree": 0, "too_close_to_tell": 1}}, "HSE06-D3(BJ) against r²SCAN+rVV10": {"on_each_member's_sign": {"agree": 2, "disagree": 0}, "on_each_pair's_order": {"agree": 0, "disagree": 0, "too_close_to_tell": 1}, "mean_difference": 0.0, "mean_absolute_difference_as_percent_of_the_mean_size": 15.1, "mean_absolute_difference_in_changes_between_members_as_percent_of_their_mean_size": 72.7}, "rev-vdW-DF2 against r²SCAN+rVV10": {"on_each_member's_sign": {"agree": 2, "disagree": 0}, "on_each_pair's_order": {"agree": 1, "disagree": 0}, "mean_difference": 0.02, "mean_absolute_difference_as_percent_of_the_mean_size": 11.3, "mean_absolute_difference_in_changes_between_members_as_percent_of_their_mean_size": 54.5}, "CCSD(T) on a cluster against r²SCAN+rVV10": {"on_each_member's_sign": {"agree": 2, "disagree": 0}, "on_each_pair's_order": {"agree": 1, "disagree": 0}, "mean_difference": 0.035, "mean_absolute_difference_as_percent_of_the_mean_size": 13.2, "mean_absolute_difference_in_changes_between_members_as_percent_of_their_mean_size": 45.5}, "RPBE against r²SCAN+rVV10": {"on_each_member's_sign": {"agree": 1, "disagree": 0, "too_close_to_tell": 1}, "on_each_pair's_order": {"agree": 1, "disagree": 0}, "mean_difference": 0.25, "mean_absolute_difference_as_percent_of_the_mean_size": 94.3, "mean_absolute_difference_in_changes_between_members_as_percent_of_their_mean_size": 36.4}, "ωB97M-V on a cluster against r²SCAN+rVV10": {"on_each_member's_sign": {"agree": 2, "disagree": 0}, "on_each_pair's_order": {"agree": 1, "disagree": 0}, "mean_difference": 0.025, "mean_absolute_difference_as_percent_of_the_mean_size": 9.4, "mean_absolute_difference_in_changes_between_members_as_percent_of_their_mean_size": 45.5}}}, {"quantity": "the reaction energy, in eV", "methods_and_checks": ["Plane-wave PAW DFT on slabs in VASP 6.6.1, with no zero-point terms. A learned potential proposed the structures, r²SCAN+rVV10 converged them, and any other method is a single point on those. Where 17 saddles from the same search were set against experiments, mostly for small molecules on silicon and metals, r²SCAN+rVV10's energy from the gas was off by 0.38 eV on average (70% of their mean size), and too low in 16. Against seven measured activation energies of eliminations from silanes, halodisilanes and germanes in the gas, r²SCAN+rVV10 with zero-point terms was off by 0.18 eV on average (8%), and missed our mark on the changes between like reactions (0.28 eV off, or about 100% of their mean size). On those molecules ωB97M-V (7%) and CCSD(T) (5%) met our marks. The highest step of one atom's removal didn't predict the measured activation energies of eight whole etches of Si and SiO₂, and missed our mark. Three of those, all by halogens or their atoms, had a stage for which no path to a stable product was found, and the other five were off by 0.8 eV on average (about 80%). These checks, and any counts of repeated searches, are from calculations in our DFT code, another code. The quickest 26 of 28 steps that were searched afresh in both codes had the same sort of outcome, though in one a search found only a part of the path. Their r²SCAN+rVV10 barriers and other energies differed by a mean 0.018 eV (under 2%), and by at most 0.05 eV but for two reaction energies (0.13 and 0.28 eV), whose searches probably found different products. The other 2 weren't compared. RPBE has no dispersion term, so can put a state that dispersion binds, as it does a large adsorbed molecule, far too high. The methods' agreement is therefore also counted without it. A value “on a cluster” is a hybrid's on the slab, corrected to the named method on a cluster that is cut from it, and so isn't independent of that hybrid's."], "members": [{"member": "F", "r²SCAN+rVV10": -1.17, "CCSD(T) on a cluster": -1.15, "HSE06-D3(BJ)": -0.92, "rev-vdW-DF2": -1.03, "RPBE": -1.22, "ωB97M-V on a cluster": -1.14}, {"member": "Cl", "r²SCAN+rVV10": -0.51, "CCSD(T) on a cluster": -0.39, "HSE06-D3(BJ)": -0.29, "rev-vdW-DF2": -0.41, "RPBE": -0.73, "ωB97M-V on a cluster": -0.44}], "agreement": {"margin": 0.03, "all methods but CCSD(T) on a cluster and RPBE and ωB97M-V on a cluster": {"on_each_member's_sign": {"agree": 2, "disagree": 0}, "on_each_pair's_order": {"agree": 1, "disagree": 0}}, "all methods": {"on_each_member's_sign": {"agree": 2, "disagree": 0}, "on_each_pair's_order": {"agree": 1, "disagree": 0}}, "HSE06-D3(BJ) against r²SCAN+rVV10": {"on_each_member's_sign": {"agree": 2, "disagree": 0}, "on_each_pair's_order": {"agree": 1, "disagree": 0}, "mean_difference": 0.235, "mean_absolute_difference_as_percent_of_the_mean_size": 28.0, "mean_absolute_difference_in_changes_between_members_as_percent_of_their_mean_size": 4.5}, "rev-vdW-DF2 against r²SCAN+rVV10": {"on_each_member's_sign": {"agree": 2, "disagree": 0}, "on_each_pair's_order": {"agree": 1, "disagree": 0}, "mean_difference": 0.12, "mean_absolute_difference_as_percent_of_the_mean_size": 14.3, "mean_absolute_difference_in_changes_between_members_as_percent_of_their_mean_size": 6.1}, "CCSD(T) on a cluster against r²SCAN+rVV10": {"on_each_member's_sign": {"agree": 2, "disagree": 0}, "on_each_pair's_order": {"agree": 1, "disagree": 0}, "mean_difference": 0.07, "mean_absolute_difference_as_percent_of_the_mean_size": 8.3, "mean_absolute_difference_in_changes_between_members_as_percent_of_their_mean_size": 15.2}, "RPBE against r²SCAN+rVV10": {"on_each_member's_sign": {"agree": 2, "disagree": 0}, "on_each_pair's_order": {"agree": 1, "disagree": 0}, "mean_difference": -0.135, "mean_absolute_difference_as_percent_of_the_mean_size": 16.1, "mean_absolute_difference_in_changes_between_members_as_percent_of_their_mean_size": 25.8}, "ωB97M-V on a cluster against r²SCAN+rVV10": {"on_each_member's_sign": {"agree": 2, "disagree": 0}, "on_each_pair's_order": {"agree": 1, "disagree": 0}, "mean_difference": 0.05, "mean_absolute_difference_as_percent_of_the_mean_size": 6.0, "mean_absolute_difference_in_changes_between_members_as_percent_of_their_mean_size": 6.1}}}]}